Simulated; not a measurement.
{"formula": "Zn2Si2As3P", "space_group": "C2", "property": "point defect", "of": {"defect": "Si on Zn's site"}, "method": {"name": "r²SCAN supercell at one k-point, searched from several starting structures in PBEsol, corrected for its size, and set against HSE06's band edges", "program": "VASP 6.6.1, with our DFT code for the band edges and the permittivity, and pydefect 0.10.1 for the correction", "known_error": "This sort of defect wasn't checked systematically, but donors' levels deeper than 0.1 eV were 0.4 eV from measured ones on average, and anion vacancies' 0.6 eV; formation energies were 0.5 eV off for Schottky and Frenkel pairs, nearly all in halides, and a like calculation of neutral oxygen vacancies was 0.8 eV off."}, "notes": ["Charges from +2 to −2 were calculated, in a supercell of 48 atoms whose images lie 10.3 Å apart. There, at one mean-value k-point, away from Γ, VASP relaxed 18 defect structures with PBEsol, and then, with r²SCAN, the best at each charge that the defect held. A relaxation stops, often at its first step in the second functional, once it is predicted to gain under 4 meV more in the first or 8 meV in the second, and that gain is counted. One that runs out of steps may have up to 50 meV left. The size correction (after Kumagai and Oba) uses a static permittivity of 12.2 to 12.3 by axis.", "The remaining notes are on the crystal's structure and ground state.", "The gap in r²SCAN is typically 20 to 30% too narrow, by our tests."], "caution": "Some of these results are doubtful; see the notes after them.", "structure": {"cell": {"a": 12.112, "b": 5.557, "c": 5.537, "beta": 116.85}, "sites": [["Zn", "4c", 0.1212, 0, 0.8621], ["Si", "4c", 0.1232, 0.514, 0.3786], ["As", "2a", 0, 0.2726, 0], ["As", "4c", 0.2499, 0.7599, 0.2611], ["P", "2b", 0, 0.74, 0.5]], "relaxed_in": "r²SCAN", "starting_structure": "a calculated one from the Materials Project"}, "values": {"host_band_gap_eV": 1.79, "stable_charges": [2, 1, 0], "transition_levels": [{"charges": "+2/+1", "above_valence_band_eV": 1.14, "below_conduction_band_eV": 0.65}, {"charges": "+1/0", "above_valence_band_eV": 1.42, "below_conduction_band_eV": 0.37}], "formation_energy_with_fermi_level_at_valence_band_top_eV": {"+2": -0.27, "+1": 0.87, "0": 2.29, "-1": 4.25, "-2": 6.53}, "formation_energy_with_fermi_level_in_mid_gap_eV": 1.52, "growth_for_these_energies": {"favours_the_defect": "most", "chemical_potentials_from_elements_at_0_K_eV": {"Si": 0.0, "Zn": -0.62}, "in_equilibrium_with": ["solid ZnSiP₂ from the Materials Project", "solid SiAs (structure by analogy)"]}, "opposite_growth": {"chemical_potentials_from_elements_at_0_K_eV": {"Si": -0.45, "Zn": -0.22}, "in_equilibrium_with": ["solid ZnSiP₂ from the Materials Project", "solid Zn₃As₂ from the Materials Project", "solid ZnAs₂ from the Materials Project"], "adds_to_formation_energy_eV": 0.85}, "unpaired_electrons": {"+2": 0, "+1": 1, "0": 0}, "capture_of_a_carrier": {"charge_before": 1, "captures": "hole", "zero_phonon_line_eV": 1.14, "relaxation_energy_eV": 0.31, "mean_phonon_energy_meV": 31, "huang_rhys_factor": 9.9, "classical_barrier_to_nonradiative_capture_eV": 0.55, "emission_peak_if_radiative_eV": 0.83, "emission_width_at_300_K_eV": 0.32}}, "ground_state": {"method": "r²SCAN", "program": "our DFT code", "energy_above_hull_meV_per_atom": 4, "magnetic_order": "none"}, "notes_on_the_results": {"notes": ["Aligned by the mean electrostatic potential, HSE06's valence-band top lies 0.24 eV below r²SCAN's, and its conduction-band bottom 0.12 eV above r²SCAN's, whose gap is 1.43 eV with the supercell's settings. Unless it is said below, a deep level stays put while those edges move, so its depth changes by that edge's shift.", "No negative state was found to be stable in the gap (though the crossing (0/−1) lies only 0.17 eV inside the conduction band).", "At a charge of +2, it has 1 P at 2.33 Å and 3 As at 2.40 Å, where Zn had 1 P at 2.37 Å and 3 As at 2.45 Å. At a charge of +1, with one unpaired electron and 56% of the atoms' spin on one Si, one As and one P, it has 1 P at 2.31 Å and 3 As at 2.41 to 2.45 Å, where Zn had 1 P at 2.37 Å and 3 As at 2.45 Å. At a charge of 0, it has 1 P at 2.34 Å, 2 As at 2.39 to 2.43 Å and 1 Zn at 2.83 Å, where Zn had 1 P at 2.37 Å and 3 As at 2.45 Å (of which 1 As is now 3.56 Å away), and lies 1.3 Å off the site.", "These energies put the crystal 4 meV per atom above its competing phases of other formulas, which is within the functional's error, so it is taken as level with them, which narrows the chemical potentials' range or fixes them.", "At a charge of +1 the defect can capture a hole from the valence-band top, which frees 1.14 eV. The atoms then move, by 2.9 amu^½ Å in mass-weighted distance, and give 0.31 eV to phonons, so the emission peaks at 0.83 eV. By the forces that set off that motion, the phonons' mean energy is 31 meV, and so the Huang–Rhys factor is 9.9. That makes the band 0.23 eV wide at half its height in the cold, and 0.32 eV at 300 K. The two states' parabolas cross 0.55 eV up, which is the classical barrier to capture without light. Any error in HSE06's gap passes into these energies. Stiff modes rule the phonons' mean energy, so the Huang–Rhys factor is a lower bound. In our tests in GaN, this method's emission peaks were 0.15 to 0.9 eV too low.", "With the Fermi level less than 0.13 eV above the valence-band top its energy is below zero, so it would form until it had pushed the Fermi level back.", "At a charge of −1 and −2, where it isn't stable, the last carriers may be the band's own, which only so small a cell holds near the defect. Only the nearest neighbours are listed, so longer bonds may be left out."]}, "run_times": {"this_property": ["Our DFT code, r²SCAN single point (8 atoms, 60 k-points): 9 s on 4 vCPUs (AMD EPYC).", "Our DFT code, HSE06 single point with band energies (8 atoms, 5×5×5 k-mesh, bands at 3 k-points): 1.8 min on 16 vCPUs (AMD EPYC).", "Our DFT code, r²SCAN single point with band energies (8 atoms, 135 k-points, bands at 4 k-points): 13 s on 4 vCPUs (AMD EPYC).", "Our DFT code, r²SCAN DFPT Γ-point phonons, permittivity and Born charges with their ground state (8 atoms, 128 k-points, 9×9×9 k-mesh for the density and further k-points of its own for the field's response): 88 s on 16 vCPUs (AMD EPYC).", "pydefect, finite-size charge corrections, 19 runs: 1 to 2 s each on 4 vCPUs, summing to 37 s.", "Its runs, timed or not, include those on the perfect crystal, and any on an element, but not those behind its hull of competing phases."]}}